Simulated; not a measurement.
{"formula": "ZrMn6GaGe5", "space_group": "P-6m2", "property": "electric field gradients and quadrupole couplings", "method": {"name": "r²SCAN", "program": "dft", "known_error": "In our tests on 74 crystals, none a known magnet or with a U, 83 quadrupole couplings lay typically 10% from the measured ones, but small ones can be far off, and in four salts with nearly degenerate d orbitals Fe's Mössbauer splittings were mostly 1.6 to 3 times too large."}, "notes": ["The gradients are for atoms at rest. Vzz is the tensor's principal value of largest size. A coupling is the size of eQVzz/h, for the isotope's tabulated quadrupole moment Q (Stone, IAEA, INDC(NDS)-0833, 2021). A site's number counts its element's sites in the structure's order.", "The gradients are those of the magnetic state, whose order, uneven filling of the orbitals or slight distortion can give a site a gradient or an asymmetry that the structure's symmetry forbids. Where it makes a site's atoms differ, the largest is given. An NQR line leaves out the hyperfine field of that order, which would split it.", "The remaining notes are on the crystal's structure and ground state.", "r²SCAN can give a metal moments that are too large, or that the real one lacks, and can choose the wrong order."], "structure": {"cell": {"a": 5.114, "c": 8.154}, "sites": [["Zr", "1a", 0, 0, 0], ["Mn", "6n", 0.5002, 0.4998, 0.2515], ["Ga", "1c", "1/3", "2/3", 0], ["Ge", "1d", "1/3", "2/3", 0.5], ["Ge", "1e", "2/3", "1/3", 0], ["Ge", "1f", "2/3", "1/3", 0.5], ["Ge", "2g", 0, 0, 0.3384]], "relaxed_in": "r²SCAN", "starting_structure": "a calculated one, made by putting other elements into a structure from the Materials Project or the Crystallography Open Database and relaxing it with the learned potential PET-OMat"}, "values": {"sites": {"Zr": {"Vzz_1e21_V_per_m2": -1.13, "asymmetry": 0.0, "isotope": "91Zr", "quadrupole_coupling_size_MHz": 4.81, "highest_NQR_line_MHz": 1.44}, "Mn": {"Vzz_1e21_V_per_m2": -5.34, "asymmetry": 0.55, "isotope": "55Mn", "quadrupole_coupling_size_MHz": 42.6, "highest_NQR_line_MHz": 12.1}, "Ga": {"Vzz_1e21_V_per_m2": -9.15, "asymmetry": 0.0, "Vzz_axis": "along c", "isotope": "69Ga", "quadrupole_coupling_size_MHz": 37.8, "highest_NQR_line_MHz": 18.9}, "Ge1": {"Vzz_1e21_V_per_m2": -17.1, "asymmetry": 0.0, "isotope": "73Ge", "quadrupole_coupling_size_MHz": 81.3, "highest_NQR_line_MHz": 13.5}, "Ge2": {"Vzz_1e21_V_per_m2": -8.3, "asymmetry": 0.0, "isotope": "73Ge", "quadrupole_coupling_size_MHz": 39.3, "highest_NQR_line_MHz": 6.56}, "Ge3": {"Vzz_1e21_V_per_m2": -17.6, "asymmetry": 0.0, "isotope": "73Ge", "quadrupole_coupling_size_MHz": 83.5, "highest_NQR_line_MHz": 13.9}, "Ge4": {"Vzz_1e21_V_per_m2": -2.46, "asymmetry": 0.0, "isotope": "73Ge", "quadrupole_coupling_size_MHz": 11.6, "highest_NQR_line_MHz": 1.94}}}, "ground_state": {"method": "r²SCAN", "program": "dft", "energy_above_hull_meV_per_atom": 27, "magnetic_order": "antiferromagnetic"}, "notes_on_the_results": {"notes": ["By Löwdin's projections, Ga's p orbital along the axis of Vzz holds 1.02 electrons, and the two across it 0.84 each on average. These counts move charge from anions to cations, so they compare only between sites with like neighbours, and to about 0.03 electron. In our tests an imbalance of under 0.2 electron followed the gradient poorly.", "At Zr, Mn, Ge1, Ge2, Ge3 and Ge4, a coarser mesh of k-points may change the gradient by up to a quarter, or by 0.04 × 10²¹ V/m² where it is small.", "The remaining notes are on the crystal's structure and ground state.", "Another structure of this formula, one built by analogy with a form of ScMn₆GaGe₅, in space group P-6m2 too but with its atoms arranged differently, lies 15 meV per atom below the crystal."]}, "run_times": {"this_property": ["r²SCAN single point with electric field gradients, 2 runs (26 atoms, spin-polarised): 23 s (192 k-points) and 1.7 min (400 k-points) on 16 vCPUs.", "r²SCAN single point (26 atoms, 300 k-points, spin-polarised): 46 s on 16 vCPUs (AMD EPYC).", "Together these used 46 vCPU-minutes."]}}